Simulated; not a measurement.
{"formula": "Ag3NiPd3O8", "space_group": "C2/m", "property": "Bader charges", "method": {"name": "r²SCAN+U (U = 2.4 eV on Ni), with Bader's analysis of the density", "program": "our DFT code", "known_error": "In our tests on over 100 crystals, our DFT code's and VASP's mean charges of an element differed by 0.01 e in the median, and by about 0.3 e at most, in perchlorates, where our DFT code's match a calculation with all the electrons."}, "notes": ["Sites are numbered by element in the order of the structure's list, and are given only where an element's atoms differ by 0.05 e or more.", "A Bader charge is not an oxidation state: in a salt it's usually smaller, and in an alloy it also counts how the atoms share the space.", "Our own script averages the atoms' charges, and gives any maximum of the density on a bond between two like atoms of a non-metal or metalloid to those atoms.", "Electrons between the atoms, as in an electride, count as an atom's unless the density has a maximum there.", "The remaining notes are on the crystal's structure and ground state.", "r²SCAN+U can choose the wrong magnetic order, or give one to a crystal that really has none."], "caution": "The crystal's structure or ground state is in some doubt; see the notes after the results.", "values": {"mean_charges_e": {"Ag": 0.7, "Ni": 1.3, "Pd": 1.35, "O": -0.93}, "charges_of_unlike_sites_e": {"Pd1": 1.39, "Pd2": 1.34, "O1": -0.96, "O2": -0.88, "O3": -0.94}, "mean_basin_volumes_Å3": {"Ag": 17.6, "Ni": 8.5, "Pd": 11.3, "O": 11.1}}, "structure": {"cell": {"a": 10.59, "b": 6.074, "c": 6.277, "beta": 113.9}, "sites": [["Ag", "2a", 0, 0, 0], ["Ag", "4e", 0.25, 0.25, 0], ["Ni", "2c", 0, 0, 0.5], ["Pd", "2d", 0, 0.5, 0.5], ["Pd", "4f", 0.25, 0.25, 0.5], ["O", "4i", 0.2138, 0, 0.6918], ["O", "4i", 0.2926, 0, 0.3141], ["O", "8j", 0.0425, 0.2491, 0.3188]], "relaxed_in": "r²SCAN+U (U = 2.4 eV on Ni)", "starting_structure": "a calculated one from the Alexandria database"}, "ground_state": {"method": "r²SCAN+U", "program": "our DFT code", "energy_above_hull_meV_per_atom": 113, "magnetic_order": "ferromagnetic", "kind_of_order_is_decided_in_this_method": false}, "notes_on_the_results": {"notes": ["The remaining notes are on the crystal's structure and ground state.", "The magnetic order is undecided, since the lowest states are too close to rank with confidence.", "The crystal comes out as a metal with its U, which suits insulators: a U favours moments, and an order of charges or orbitals that would open a gap can be missed."]}, "run_times": {"this_property": ["Our DFT code, r²SCAN+U single point with Bader charges (15 atoms, 480 k-points, spin-polarised): 1.7 min on 16 vCPUs (Intel Xeon)."]}}